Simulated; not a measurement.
{"formula": "CdSiO3", "space_group": "P2_1/c", "property": "relaxed structure and ground state", "method": {"name": "r²SCAN", "program": "VASP 6.6.1", "in_general": "The crystal is relaxed with density functional theory in VASP, a plane-wave PAW code, using r²SCAN, a meta-GGA functional, with spin. DFT starts from a learned potential's guess (PET-MAD or PET-OMat) where that lies near the starting structure, and from the starting structure too where the guess goes far. A few collinear magnetic orders are tried wherever a moment survives, and the relaxation keeps the starting symmetry unless such an order lowers it. All this is at 0 K, for perfectly ordered crystals, without zero-point energy, spin–orbit coupling, a Hubbard U or long-range dispersion forces. VASP gives the energies, forces and stresses, and our own optimiser moves the atoms and the cell, with the stress corrected for the finite cutoff."}, "structure": {"cell": {"a": 6.978, "b": 7.278, "c": 15.083, "beta": 94.84}, "sites": [["Cd", "4e", 0.0121, 0.1241, 0.2484], ["Cd", "4e", 0.2505, 0.6281, 0.5996], ["Cd", "4e", 0.2536, 0.1202, 0.6018], ["Si", "4e", 0.2384, 0.1615, 0.9101], ["Si", "4e", 0.2395, 0.5889, 0.9103], ["Si", "4e", 0.4536, 0.6238, 0.3015], ["O", "4e", 0.0426, 0.1241, 0.8462], ["O", "4e", 0.0422, 0.6289, 0.8487], ["O", "4e", 0.2255, 0.1199, 0.0133], ["O", "4e", 0.2311, 0.6289, 0.0146], ["O", "4e", 0.299, 0.1245, 0.4004], ["O", "4e", 0.3048, 0.6241, 0.2138], ["O", "4e", 0.3173, 0.1251, 0.2043], ["O", "4e", 0.4153, 0.6975, 0.8664], ["O", "4e", 0.4155, 0.0545, 0.866]], "relaxed_in": "r²SCAN", "starting_structure": "a measured one from the Crystallography Open Database", "before_relaxation": {"space_group": "P2_1/c", "cell": {"a": 6.946, "b": 7.256, "c": 15.07, "beta": 94.79}, "sites": [["Cd", "4e", 0.0123, 0.1239, 0.2485], ["Cd", "4e", 0.2496, 0.6279, 0.5987], ["Cd", "4e", 0.2537, 0.1199, 0.6015], ["Si", "4e", 0.2385, 0.1612, 0.9101], ["Si", "4e", 0.2394, 0.5902, 0.9106], ["Si", "4e", 0.4539, 0.6233, 0.3014], ["O", "4e", 0.0431, 0.1232, 0.8463], ["O", "4e", 0.0428, 0.6305, 0.8491], ["O", "4e", 0.2259, 0.1201, 0.0132], ["O", "4e", 0.2314, 0.6289, 0.0148], ["O", "4e", 0.2977, 0.1239, 0.4004], ["O", "4e", 0.3046, 0.6241, 0.2141], ["O", "4e", 0.3173, 0.1255, 0.2045], ["O", "4e", 0.4158, 0.6982, 0.8667], ["O", "4e", 0.4167, 0.0551, 0.8659]]}}, "values": {"volume_Å3_per_atom": 12.72, "density_g_per_cm3": 4.92, "formation_energy_eV_per_atom": -2.362, "cohesive_energy_eV_per_atom": 5.19, "band_gap_eV": 3.3, "least_direct_gap_eV": 3.35, "magnetic_order": "none"}, "measured": ["Measured at an unlisted temperature: a = 6.946 Å, b = 7.256 Å, c = 15.070 Å and β = 94.79° (Weil, Acta Crystallographica E, 2005; COD 2206022). The relaxed volume is 0.8% larger. In the measured cell, the relaxed fractional coordinates put every atom within 0.02 Å of its measured place."], "notes_on_the_results": {"notes": ["Relaxed CdSiO₃: space group P2_1/c, 60 atoms in the primitive cell, 12.72 Å³ per atom, 4.92 g/cm³", "Neighbours: Cd1, Cd2 and Cd3 have 6 O at 2.18 to 2.50 Å [CdO₆ octahedron, uneven bonds, angles 64 to 109°; more O from 2.91 Å]. Si1, Si2 and Si3 have 4 O at 1.60 to 1.66 Å [SiO₄ tetrahedron, angles 102 to 122°]. O1, O2, O6 and O7 have 1 Si at 1.61 to 1.63 Å and 3 Cd at 2.25 to 2.50 Å. O3 and O4 have 1 Si at 1.60 to 1.61 Å and 2 Cd at 2.18 to 2.31 Å. O5 has 2 Si at 1.62 Å (147° apart). O8 and O9 have 2 Si at 1.64 to 1.66 Å (140 to 141° apart) and 1 Cd at 2.39 to 2.41 Å. The shortest Cd–Si distance is 3.05 Å, Si–Si 3.11 Å and Cd–Cd 3.44 Å.", "Formation energy: −2.362 eV per atom, from hcp Cd (space group P6_3/mmc), Si (space group Fd-3m) and O₂ molecules.", "Cohesive energy: 5.19 eV per atom, from free atoms. The elements' own are Cd 1.07, Si 4.67, O 2.81.", "Magnetism: no moments survive from a start with parallel spins.", "Band gap (r²SCAN): 3.30 eV, indirect, from a point near k = (0.46, 0, 0.36) to Γ. The least direct gap is 3.35 eV, at Γ. Here k is in the reciprocal axes of the conventional cell."]}, "run_times": {"this_calculation": ["The learned potential PET-MAD, first guess at the structure, which DFT may not use (60 atoms): 13 s on 4 vCPUs (Intel Xeon).", "VASP, r²SCAN single point, 2 runs (60 atoms): 18 min (32 k-points) and 21 min (8 k-points, spin-polarised, light settings) on 16 vCPUs (AMD EPYC).", "The learned potential PET-OMat, finite-difference Hessian to precondition DFT's relaxation (60 atoms): 17 s on 4 vCPUs (Intel Xeon).", "VASP, r²SCAN relaxation (60 atoms, 8 k-points, 3 steps): 17 min on 16 vCPUs (Intel Xeon).", "VASP, r²SCAN single point with band energies (60 atoms, 18 k-points, bands at 97 k-points): 71 min on 16 vCPUs (AMD EPYC).", "Together these used 34 vCPU-hours."]}}